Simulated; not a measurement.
{"formula": "Ag6AuSn", "space_group": "P-6m2", "property": "optical response and colour of a metal", "method": {"name": "r²SCAN", "program": "dft", "known_error": "In our tests on 21 metals, its reflectance near 633 nm missed the measured one by 4 percentage points in the median, but by 19 to 28 in copper, TiN and AuAl₂, and in an earlier test by 38 in VN."}, "notes": ["The spectrum is that of independent particles, without local fields or spin–orbit coupling. The free electrons' damping isn't calculated, but taken as 0.1 eV. The transitions between bands are smeared by 0.1 eV, and their lifetimes, which would smooth peaks and dips, are left out.", "A reflectance is a flat surface's at normal incidence, and the colour is that of its mirror reflection in daylight. They and ε are means over polarisations. The film is free-standing and has that mean ε, and the sunlight is AM1.5G. The sphere is far smaller than the wavelength, and a value for a range is a mean over photon energy.", "r²SCAN puts the filled d bands of Ag too high, so any transitions from them begin too low, in a true metal by some tenths of an eV.", "The lowest plasmon is taken as the first energy at which ε₁ rises through zero with an ε₂ under 2, or under 5 if that zero is sharp."], "values": {"unscreened_plasma_energy_of_free_electrons_eV": 5.74, "least_unscreened_plasma_energy_over_polarisations_eV": 5.24, "polarisation_of_plasmon_and_onset": "along c", "lowest_plasmon_eV": null, "interband_onset_eV": null, "reflectance_percent": {"450 nm": 70, "550 nm": 78, "633 nm": 79, "650 nm": 80}, "permittivity_at_633_nm": {"ε1": -19, "ε2": 12}, "interband_ε2": {"0.5 eV": 154, "0.75 eV": 97, "1 eV": 62, "1.25 eV": 37, "1.5 eV": 21, "2 eV": 11, "3 eV": 4.8, "5 eV": 4.0}, "plasmonic_quality_−ε1/ε2_at_633_nm": 1.5, "colour_CIELAB": {"L*": 90, "a*": -1, "b*": 5, "C*": 5}, "sunlight_absorbed_by_an_opaque_piece_percent": 20, "daylight_through_a_10_nm_film_percent": 31, "width_of_hyperbolic_range_eV": 0.0, "absorption_of_a_small_sphere_in_water_um2_per_um3": {"400 to 700 nm": 19, "700 to 1350 nm": 2.0}, "mean_interband_ε2_from_800_to_2500_nm": 68}, "structure": {"cell": {"a": 5.877, "c": 4.821}, "sites": [["Ag", "3j", 0.5023, 0.4977, 0], ["Ag", "3k", 0.8329, 0.1671, 0.5], ["Au", "1a", 0, 0, 0], ["Sn", "1d", "1/3", "2/3", 0.5]], "relaxed_in": "r²SCAN", "starting_structure": "a calculated one from the Alexandria database"}, "ground_state": {"method": "r²SCAN", "program": "dft", "energy_above_hull_meV_per_atom": 20, "magnetic_order": "none"}, "notes_on_the_results": {"notes": ["The free electrons' plasma energy is 5.74 eV (5.2 across c and 6.6 along c). The plasmon is given for light polarised along c, where the crystal conducts best. That polarisation's ε₁ first rises through zero at 7.00 eV, but with an ε₂ of 2.4 that is too damped to count as a plasmon. With such a loss a zero counts only if its width is under a fifth of its energy, and this one's width is 4.40 eV. That polarisation has no plasmon up to 22 eV.", "Up to 8 eV, the mean ε₂ of the transitions between bands has local peaks of 151 at 0.5 eV and 4.8 at 4.0 eV. For light polarised along c, the ε₂ of the transitions between bands is already over 1 at 0.3 eV, the lowest energy that is looked at, so no onset is given.", "At 633 nm, depending on the polarisation, it reflects 80% across c and 76% along c, a contrast of 4 points.", "Between 0.5 and 5 eV, a small sphere of it in water absorbs with its most prominent peak at 3.51 eV, where its cross-section for each volume is 96 μm² per μm³ and ε is −3.4 + 3.7i for the polarisation that absorbs most. The sphere's plasmon needs ε₁ near −3.5 and a small ε₂.", "From 7.01 eV to 7.13 eV, ε₁ is negative for one polarisation and positive for another. But to count as hyperbolic it has to be larger in size than ε₂ in both, and no such range is 0.05 eV wide. Within that stretch it comes nearest at 7.05 eV, where ε is −0.06 + 2.6i across c and 0.05 + 2.4i along c."]}, "run_times": {"this_property": ["r²SCAN single point with independent-particle optics (8 atoms, 576 k-points, 118 bands, k·p interpolation between the k-points): 86 s on 4 vCPUs (Intel Xeon)."]}}